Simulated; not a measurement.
{"formula": "NaPa2UO8", "space_group": "F222", "property": "refractive index and optical absorption", "method": {"name": "r²SCAN by independent particles, moved to HSE06's gap, without excitons, local fields, phonons or spin–orbit coupling", "program": "dft", "known_error": "We have no test on magnets, and in our tests on 54 other crystals with direct gaps over 1.2 eV, it missed the refractive index measured below the gap by 3% on average."}, "notes": ["Spin–orbit coupling, which is left out, splits a partly filled f shell, and may change the gap and this spectrum markedly.", "The onsets share the error of HSE06's gap. We have no test on such magnets, and in our tests on four magnetic dioxides of actinides HSE06 missed the measured gap by 0.3 eV on average.", "Coordinates of k are in the reciprocal axes of the conventional cell.", "The remaining notes are on the crystal's structure and ground state.", "Few compounds of Pa have been made, so a missing competing phase is likelier than usual.", "A partly filled 5f shell has several states in r²SCAN, and a calculation can end in one that is up to 0.1 eV per atom above the lowest, with another gap and another ranking of the magnetic orders. An order of the 5f electrons can distort a crystal far more here than it really does: in our tests it strained a cubic one by 3.5%.", "The ground state's moments on uranium are the spins alone, without the orbital moments that spin–orbit coupling brings. The real moments on uranium, and their order, may be quite different, or they may vanish.", "r²SCAN puts the filled 5f levels of uranium too high and the empty ones too low, so the real gap may be much wider than r²SCAN's, as it was by 1.5 to 2 eV in our tests of three dioxides.", "The ground state's two gaps alone don't show whether spin–orbit coupling has inverted the bands.", "With spin–orbit coupling a gap in r²SCAN is usually too narrow, unless the bands are inverted, so it needn't be nearer the real one than the gap without.", "r²SCAN can choose the wrong magnetic order, or give one to a crystal that really has none."], "caution": "The crystal's structure or ground state is in some doubt; see the notes after the results.", "structure": {"cell": {"a": 7.461, "b": 7.704, "c": 10.69}, "sites": [["Na", "4a", 0, 0, 0], ["Pa", "4b", 0, 0, 0.5], ["Pa", "4c", 0.25, 0.25, 0.25], ["U", "4d", 0.25, 0.25, 0.75], ["O", "16k", 0.0174, 0.2443, 0.6297], ["O", "16k", 0.2346, 0.0162, 0.3705]], "relaxed_in": "r²SCAN", "starting_structure": "a calculated one from the Alexandria database"}, "values": {"refractive_index_at_long_wavelengths": 2.16, "electronic_permittivity": 4.68, "refractive_index_at_589_nm": 2.22, "refractive_index_at_589_nm_by_polarisation": {"along a": 2.25, "along b": 2.19, "along c": 2.22}, "birefringence_at_long_wavelengths": 0.068, "birefringence_at_589_nm": 0.068, "abbe_number": 27, "onset_of_direct_absorption_at_1_per_μm_eV": 3.16, "onset_above_band_gap_eV": 0.12, "onset_of_direct_absorption_at_10_per_μm_eV": 5.3, "direct_absorption_at_589_nm_per_μm": 0, "efficiency_of_an_ideal_solar_cell_0.5_μm_thick_by_direct_absorption_percent": 2.5}, "ground_state": {"method": "r²SCAN", "program": "dft", "energy_above_hull_meV_per_atom": 9, "magnetic_order": "ferromagnetic", "kind_of_order_is_decided_in_this_method": false}, "notes_on_the_results": {"notes": ["Every transition is moved up by 2.12 eV, which makes the least direct gap 3.16 eV, as in HSE06. The band gap in HSE06 is 3.05 eV, and without phonons nothing is absorbed between the two.", "The transition across r²SCAN's least direct gap, at a point near k = (0.33, 0.37, 0), is forbidden or nearly so: its Kane energy 2|p|²/m is under 0.01 eV. No transition at that point up to 3.0 eV higher has a mean Kane energy of 1 eV.", "The polarisations' onsets lie close together: their spread, from where one reaches 1 per μm to where all do, is 0.01 eV.", "Up to 10 eV, the mean ε₂, smoothed by 0.1 eV, has peaks of 0.39 at 3.3 eV, 0.41 at 4.4 eV and 7.0 at 6.6 eV.", "Sunlight (AM1.5G) offers 1.6 mA/cm² above the band gap of 3.05 eV, of which a film 500 nm thick on a mirror, with no reflection at its front, absorbs 1.0 by direct transitions. With only the radiative loss of a perfect absorber with that gap, a film's efficiency would be 2.5%. That is as uncertain as the absorption near the edge.", "The shift exceeds the gap that it corrects, so the strength of the absorption near the edge is uncertain. Where that absorption is strong, the index is uncertain too, even at long wavelengths. In a magnet one shift for all transitions is crude, and those within an ion's own shell, which colour many such crystals, are missing. With Pa and uranium, spin–orbit coupling could lower the edge by anything from almost nothing to about 1.2 eV, and no value from this spectrum is corrected for that. If p, d or f levels of Pa and uranium form a band edge, spin–orbit coupling mixes them, which can brighten a weak or forbidden transition, though not one that parity forbids. r²SCAN misplaces the f levels of Pa and uranium, so the transitions from or to them are unreliable.", "The remaining notes are on the crystal's structure and ground state.", "The crystal's relaxation began in space group I-4m2 with 12 atoms in the primitive cell, and didn't keep that symmetry.", "The magnetic order is undecided, since the lowest states are too close to rank with confidence."]}, "run_times": {"this_property": ["HSE06 single point with band energies, 2 runs (12 atoms, 4×4×4 k-mesh, bands at 3 k-points, spin-polarised): 84 s to 2.5 min each on 16 vCPUs.", "PBEsol+U single point, 2 runs (12 atoms, 16 k-points, spin-polarised): 12 to 15 s each on 4 vCPUs (Intel Xeon).", "PBEsol+U search for the lowest filling of the orbitals (12 atoms, 16 k-points, spin-polarised, light settings): 67 s on 4 vCPUs (Intel Xeon).", "r²SCAN single point with independent-particle optics, 2 runs (12 atoms, 245 k-points, spin-polarised): 2.1 min (1 k-point for the optics, 52 empty bands) and 14 min (71 empty bands, k·p interpolation between the k-points) on 4 vCPUs (Intel Xeon).", "Together these used 2.2 vCPU-hours."]}}